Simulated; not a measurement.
{"formula": "Y3Co4Ge4", "space_group": "Immm", "property": "orbital make-up of the electronic states", "method": {"name": "r²SCAN, with Löwdin's projections of the states", "program": "our DFT code", "known_error": "In our tests on 61 crystals, our DFT code and VASP agreed within 0.05 eV on a centre and 1 point on a share nine times in ten, but another choice of orbitals often changes a share by 10 to 60% of itself, and typically moves a centre by 0.1 eV, or by 0.3 for an early metal's d and 0.7 for a metal's p."}, "notes": ["Our DFT code projects the states on free atoms' orbitals, made orthogonal by Löwdin's method, and our own script averages over energy, so counts and shares are approximate.", "A shell's centre is the mean energy of the middle 80% of its filled states, over all its element's atoms, and its marks are the means around their 10% and 90% points. Its count includes its share of the bonds, so a formally empty shell has one too.", "Energies are from the Fermi level, and states are counted down to −12 eV, or −17 for Y 4d, Ge 4s and Ge 4p. A shell may have gaps between its marks, so its centre is a mean and needn't be a level. Weight in a distant band can pull a mark far out, and the centre too.", "Densities of states are of both spins, and are converged to about 5%, except beside narrow peaks and in dips. Those at the Fermi level are averaged over about 0.1 eV, so beside a steep edge they take in its tail.", "The rest of the states lies in shells that aren't named, such as most elements' outer s, or in no orbital, as between the atoms. Most metals' empty p shells aren't projected on, so their neighbours' counts and shares take in part of that weight.", "The d shell of Y is wide enough to take in part of the neighbours' states, so its weight in the filled states and at the Fermi level can be too high.", "The remaining notes are on the crystal's structure and ground state.", "r²SCAN puts the magnetic metals Cr, Fe and Co too low in energy beside many of their compounds, so one that has been made can seem unstable, most of all where that element is among its competing phases.", "r²SCAN can give a metal moments that are too large, or that the real one lacks, and can choose the wrong order."], "caution": "The crystal's structure or ground state is in some doubt; see the notes after the results.", "structure": {"cell": {"a": 3.868, "b": 4.062, "c": 24.061}, "sites": [["Y", "2a", 0, 0, 0], ["Y", "4j", 0.5, 0, 0.3512], ["Co", "4i", 0, 0, 0.2507], ["Co", "4j", 0.5, 0, 0.0991], ["Ge", "4i", 0, 0, 0.4476], ["Ge", "4j", 0.5, 0, 0.1975]], "relaxed_in": "r²SCAN", "starting_structure": "a calculated one from the Alexandria database"}, "values": {"filled_shells": {"Y 4d": {"electrons_per_atom": 2.1, "centre_eV": -2.54, "lower_mark_eV": -7.7, "upper_mark_eV": -0.4}, "Co 3d": {"electrons_per_atom": 7.9, "centre_eV": -1.77, "lower_mark_eV": -3.4, "upper_mark_eV": -0.7}, "Ge 4s": {"electrons_per_atom": 1.4, "centre_eV": -9.19, "lower_mark_eV": -10.5, "upper_mark_eV": -5.5}, "Ge 4p": {"electrons_per_atom": 3.1, "centre_eV": -3.21, "lower_mark_eV": -5.3, "upper_mark_eV": -0.9}}, "states_at_the_fermi_level_per_eV_per_atom": 0.61, "mean_states_per_eV_per_atom_in_ranges_from_the_fermi_level": {"−1.5 to 0 eV": 1.15, "−0.3 to 0 eV": 0.62, "0 to 0.3 eV": 0.57, "0 to 1.5 eV": 0.6}, "shares_at_the_fermi_level_percent": {"Co 3d": 47, "Y 4d": 25, "Ge 4p": 21, "Ge 4s": 1, "the rest": 6}, "states_at_the_fermi_level_per_eV_per_atom_of_its_element": {"Y 4d": 0.56, "Co 3d": 0.8, "Ge 4s": 0.016, "Ge 4p": 0.36}}, "ground_state": {"method": "r²SCAN", "program": "our DFT code", "energy_above_hull_meV_per_atom": 65, "magnetic_order": "ferromagnetic", "kind_of_order_is_decided_in_this_method": false}, "notes_on_the_results": {"notes": ["Within 1.5 eV of the Fermi level the density of states, per eV and atom and averaged over about 0.1 eV, is highest (2.07) at −1.15 eV. It stays above half of that from −2.28 to −0.68 eV, which reaches beyond those 1.5 eV. Within 1.5 eV of the Fermi level it is lowest (0.34) at the upper end of that range.", "The remaining notes are on the crystal's structure and ground state.", "The magnetic order is undecided, since the lowest states are too close to rank with confidence."]}, "run_times": {"this_property": ["Our DFT code, r²SCAN single point with density of states (11 atoms, 9×9×9 k-mesh, 17×17×17 k-mesh for the density of states, spin-polarised): 2.6 min on 16 vCPUs (AMD EPYC)."]}}